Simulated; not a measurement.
{"formula": "MoRu2Zn", "space_group": "P4/mmm", "property": "optical response and colour of a metal", "method": {"name": "r²SCAN", "program": "dft", "known_error": "In our tests on 21 metals, its reflectance near 633 nm missed the measured one by 4 percentage points in the median, but by 19 to 28 in copper, TiN and AuAl₂, and in an earlier test by 38 in VN."}, "notes": ["The spectrum is that of independent particles, without local fields or spin–orbit coupling. The free electrons' damping isn't calculated, but taken as 0.1 eV. The transitions between bands are smeared by 0.1 eV, and their lifetimes, which would smooth peaks and dips, are left out.", "A reflectance is a flat surface's at normal incidence, and the colour is that of its mirror reflection in daylight. They and ε are means over polarisations. The film is free-standing and has that mean ε, and the sunlight is AM1.5G. The sphere is far smaller than the wavelength, and a value for a range is a mean over photon energy. The dip is the lowest clear local minimum from 390 to 750 nm, and its place is only rough.", "The lowest plasmon is taken as the first energy at which ε₁ rises through zero with an ε₂ under 2, or under 5 if that zero is sharp. The strongest peak of energy loss can lie far higher. Over 8 eV ε₁ often grazes zero, so the plasmon can be many eV wide, and another zero could have counted. Its energy hasn't been tested against measurement."], "structure": {"cell": {"a": 3.063, "c": 5.982}, "sites": [["Mo", "1a", 0, 0, 0], ["Ru", "2h", 0.5, 0.5, 0.2513], ["Zn", "1b", 0, 0, 0.5]], "relaxed_in": "r²SCAN", "starting_structure": "a calculated one from the Alexandria database"}, "values": {"unscreened_plasma_energy_of_free_electrons_eV": 4.85, "least_unscreened_plasma_energy_over_polarisations_eV": 2.63, "polarisation_of_plasmon_and_onset": "across c", "lowest_plasmon_eV": 13.04, "interband_onset_eV": null, "reflectance_percent": {"450 nm": 58, "550 nm": 61, "633 nm": 58, "650 nm": 57}, "permittivity_at_633_nm": {"ε1": 15, "ε2": 34}, "dip_in_reflectance": {"wavelength_nm": 420, "reflectance_percent": 57}, "interband_ε2": {"0.5 eV": 32, "0.75 eV": 34, "1 eV": 36, "1.25 eV": 31, "1.5 eV": 33, "2 eV": 35, "3 eV": 29, "5 eV": 10}, "colour_CIELAB": {"L*": 82, "a*": -3, "b*": 2, "C*": 3}, "sunlight_absorbed_by_an_opaque_piece_percent": 39, "daylight_through_a_10_nm_film_percent": 11, "width_of_hyperbolic_range_eV": 0.05, "absorption_of_a_small_sphere_in_water_um2_per_um3": {"400 to 700 nm": 7.6, "700 to 1350 nm": 3.3}, "mean_interband_ε2_from_800_to_2500_nm": 33}, "ground_state": {"method": "r²SCAN", "program": "dft", "energy_above_hull_meV_per_atom": 45, "magnetic_order": "none"}, "notes_on_the_results": {"notes": ["The free electrons' plasma energy is 4.85 eV (5.6 across c and 2.6 along c). The plasmon is given for light polarised across c, where the crystal conducts best. That polarisation's ε₁ first rises through zero at 1.13 eV, but with an ε₂ of 36 that is too damped to count as a plasmon. The lowest zero that is sharp, or has little loss, is the plasmon at 13.04 eV.", "Up to 8 eV, the mean ε₂ of the transitions between bands has local peaks of 40 at 0.9 eV and 39 at 2.2 eV. For light polarised across c, the ε₂ of the transitions between bands is already over 1 at 0.3 eV, the lowest energy that is looked at, so no onset is given. A clear window, in which it stays under 1 just above the plasmon, is looked for only where the plasmon lies under 5 eV.", "At 633 nm, depending on the polarisation, it reflects 56% across c and 61% along c, a contrast of 4 points by the unrounded values.", "The absorption of a small sphere of it in water has no strong, clear peak between 0.5 and 5 eV, but rises to 43 μm² per μm³ by 5 eV. The sphere's plasmon needs ε₁ near −3.5 and a small ε₂.", "From 0.55 eV to 0.60 eV the crystal is hyperbolic: ε₁ is negative for one polarisation and positive for another, and in both larger in size than ε₂. The loss matters least at 0.57 eV, where ε is −55 + 47i across c and 29 + 25i along c. Its lower end is set by the positive ε₁, and just beyond it ε is 24 + 24i along c. Its upper end is set by the negative ε₁, and just beyond it ε is −41 + 42i across c.", "The remaining notes are on the crystal's structure and ground state.", "The crystal lies 45 meV per atom above another structure of this formula, one built by analogy with a form of WRu₂Zn, in space group Fm-3m."]}, "run_times": {"this_property": ["r²SCAN single point with independent-particle optics (4 atoms, 980 k-points, 245-point k-mesh for the optics, 64 bands, k·p interpolation between the k-points): 41 s on 4 vCPUs (Intel Xeon)."]}}